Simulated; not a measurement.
{"formula": "MoCr2Ge", "space_group": "P4_2/mmc", "property": "relaxed structure and formation energy", "method": {"name": "r²SCAN", "program": "dft", "known_error": "On magnetic metals in our tests, it missed measured formation enthalpies by 0.08 eV per atom and volumes by 2% on average. Its competing phases and elements may have used any of our builds. Put on one zero, their energies agreed within 0.13 meV per atom in nine of ten, but about one magnetic run in fifty ended in another state."}, "notes": ["A learned potential took the relaxation's first steps, and DFT finished it. No distortion of lower symmetry was looked for, except any that an order of spins or orbitals brings, so the crystal may be unstable against one.", "The hull is built from a list of measured and predicted phases of these elements, in the same method. Most of those were relaxed by a learned potential and then loosely by DFT, which in a few left the potential's cell as it was.", "In our tests the cohesive energies of 22 transition metals missed by 0.4 eV per atom on average, and a compound carries its elements' errors in proportion.", "The states at the Fermi level are averaged over about 0.1 eV.", "The formation energy is relative to bcc Mo, antiferromagnetic bcc Cr and diamond Ge.", "Our list of phases has no other structure of this formula, so none was compared.", "r²SCAN puts the magnetic metals Cr, Fe and Co too low in energy beside many of their compounds, so one that has been made can seem unstable, most of all where that element is among its competing phases. In our tests, the formation energies of CoSb, Co₂P, Zr₂Co, HfCo₂, FeGe, FeSi and Cr₃Si lay about 0.1 to 0.2 eV per atom above measured ones, but those of Pt's alloys with Cr or Fe (CrPt₃, FePt, FePt₃ and Fe₃Pt) lay about as far below.", "r²SCAN can give a metal moments that are too large, or that the real one lacks, and can choose the wrong order."], "caution": "Some of these results are doubtful; see the notes after them.", "values": {"formation_energy_eV_per_atom": 0.001, "energy_above_hull_meV_per_atom": 76, "cohesive_energy_eV_per_atom": 4.12, "band_gap_eV": 0.0, "states_at_fermi_level_per_eV_per_atom": 0.6, "unenhanced_sommerfeld_coefficient_mJ_per_K2_per_mol_of_atoms": 1.4, "density_g_per_cm3": 8.15, "volume_Å3_per_atom": 13.88, "magnetic_order": "antiferromagnetic", "kind_of_order_is_decided_in_this_method": true, "net_moment_μB_per_formula_unit": 0.0, "dimensions_of_bonding": 3, "is_polar": false, "nearest_neighbours_Å": {"Cr–Cr": 2.33, "Mo–Mo": 2.45, "Cr–Ge": 2.65}, "neighbours": {"Mo": "2 Mo at 2.45 Å, 4 Ge at 2.68 Å and 8 Cr at 2.94 Å", "Cr": "6 Cr (1 at 2.33, 1 at 2.42 and 4 at 2.96 Å), 4 Ge (2 at 2.65 and 2 at 2.74 Å) and 4 Mo at 2.94 Å", "Ge": "8 Cr (4 at 2.65 and 4 at 2.74 Å) and 4 Mo at 2.68 Å [icosahedron]"}, "lowest_mixture_of_other_formulas": [{"formula": "Cr", "share_of_atoms": 0.5}, {"formula": "MoGe2", "space_group": "Pnma", "share_of_atoms": 0.3, "formation_energy_eV_per_atom": -0.144, "structure_is_from": "the Materials Project"}, {"formula": "Mo3Ge", "space_group": "Pm-3n", "share_of_atoms": 0.2, "formation_energy_eV_per_atom": -0.155, "structure_is_from": "the Materials Project"}], "energy_above_that_mixture_meV_per_atom": 76}, "structure": {"cell": {"a": 4.756, "c": 4.91}, "sites": [["Mo", "2e", 0, 0, 0.25], ["Cr", "4k", 0.2548, 0.5, 0.5], ["Ge", "2c", 0, 0.5, 0]], "relaxed_in": "r²SCAN", "before_relaxation": {"source": "a calculated one from the Open Quantum Materials Database", "space_group": "P4_2/mmc", "cell": {"a": 4.667, "c": 4.878}, "sites": [["Mo", "2e", 0, 0, 0.25], ["Cr", "4k", 0.2593, 0.5, 0.5], ["Ge", "2c", 0, 0.5, 0]]}}, "notes_on_the_results": {"notes": ["In its magnetic order, a distortion strains the crystal by up to 0.2%, which is averaged out in the structure that is given."]}, "run_times": {"relaxation_and_ground_state": ["The learned potential PET-OMat, first guess at the structure, which DFT may not use (8 atoms): 7 s on 4 vCPUs (Intel Xeon).", "r²SCAN single point, 28 runs: from 12 s (8 atoms, 400 k-points, light settings) to 92 s (16 atoms, 200 k-points, spin-polarised, light settings) on 4 vCPUs (Intel Xeon), summing to 20 min.", "r²SCAN single point, 4 runs (spin-polarised): from 13 s (8 atoms, 864 k-points) to 33 s (16 atoms, 432 k-points) on 16 vCPUs, summing to 87 s.", "r²SCAN relaxation, 2 runs (8 atoms, 5 steps): 22 s (360 k-points) and 24 s (320 k-points) on 4 vCPUs (Intel Xeon).", "r²SCAN relaxation, 6 runs (spin-polarised): from 9 s (8 atoms, 320 k-points, 7 steps) to 30 s (16 atoms, 200 k-points, 7 steps) on 16 vCPUs (AMD EPYC), summing to 1.8 min.", "r²SCAN single point with band energies (8 atoms, 864 k-points, bands at 301 k-points, spin-polarised): 17 s on 16 vCPUs (AMD EPYC).", "Together these used 2.3 vCPU-hours."]}}